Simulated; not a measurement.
{"formula": "NpPuO6", "space_group": "P-1", "property": "band gap", "method": {"name": "HSE06, without phonons or spin–orbit coupling", "program": "dft", "known_error": "We have no test on such magnets, and in our tests on four magnetic dioxides of actinides HSE06 missed the measured gap by 0.3 eV on average."}, "notes": ["Whether the gap is direct is judged in the zone of the magnetic cell, which is twice as large as the crystal's primitive cell and folds its bands.", "Spin–orbit coupling, which is left out, splits a partly filled f shell, and may change this gap markedly.", "The remaining notes are on the crystal's structure and ground state.", "A partly filled 5f shell has several states in r²SCAN, and a calculation can end in one that is up to 0.1 eV per atom above the lowest, with another gap and another ranking of the magnetic orders.", "The ground state's moments on neptunium and plutonium are the spins alone, without the orbital moments that spin–orbit coupling brings. The real moments on neptunium and plutonium, and their order, may be quite different, or they may vanish.", "r²SCAN puts the filled 5f levels of neptunium and plutonium too high and the empty ones too low, so the real gap may be much wider than r²SCAN's, as it was by 1.5 to 2 eV in our tests of three dioxides.", "r²SCAN+rVV10 can choose the wrong magnetic order, or give one to a crystal that really has none."], "caution": "The crystal's structure or ground state is in some doubt; see the notes after the results.", "values": {"band_gap_eV": 2.4, "gap_type": "indirect", "least_direct_gap_eV": 2.54, "band_gap_with_spin_orbit_eV": null}, "structure": {"cell": {"a": 3.712, "b": 4.881, "c": 6.2, "alpha": 83.32, "beta": 71.02, "gamma": 98.98}, "sites": [["Np", "1a", 0, 0, 0], ["Pu", "1g", 0, 0.5, 0.5], ["O", "2i", 0.0421, 0.7317, 0.8178], ["O", "2i", 0.3646, 0.7901, 0.1722], ["O", "2i", 0.305, 0.2545, 0.5159]], "relaxed_in": "r²SCAN+rVV10", "starting_structure": "a calculated one from the Alexandria database"}, "ground_state": {"method": "r²SCAN+rVV10", "program": "dft", "energy_above_hull_meV_per_atom": 49, "band_gap_eV": 0.62, "band_gap_with_spin_orbit_eV": 0.55, "magnetic_order": "antiferromagnetic", "kind_of_order_is_decided_in_this_method": false}, "notes_on_the_results": {"notes": ["HSE06 with spin–orbit coupling isn't set up here for magnets. The change that the coupling makes in r²SCAN+rVV10 would leave a gap of 2.33 eV, but what it does to this partly filled shell there needn't hold in HSE06.", "The remaining notes are on the crystal's structure and ground state.", "The crystal's relaxation moved far from the starting structure.", "The crystal's strongest bonds, judged by their lengths, formed layers before its relaxation, and now form a three-dimensional network.", "The magnetic order is undecided, since the lowest states are too close to rank with confidence."]}, "run_times": {"this_property": ["HSE06 single point with band energies, 2 runs (16 atoms, 48 k-points, bands at 5 k-points, spin-polarised): 6.5 to 9.9 min each on 16 vCPUs (Intel Xeon).", "PBEsol+U single point, 2 runs (16 atoms, 16 k-points, spin-polarised): 27 s to 2.1 min each on 4 vCPUs.", "PBEsol+U search for the lowest filling of the orbitals (16 atoms, 16 k-points, spin-polarised, light settings): 3.3 min on 4 vCPUs (Intel Xeon).", "Together these used 4.8 vCPU-hours."]}}